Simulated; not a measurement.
{"formula": "ZnVO3", "space_group": "Cmcm", "property": "band gap", "method": {"name": "HSE06, without phonons or spin–orbit coupling", "program": "dft", "known_error": "In our tests on seven magnetic oxides of Ti or V, HSE06's gap was 0.9 to 2.2 eV wider than the measured one."}, "notes": ["The least direct gap is taken within one spin.", "HSE06's band edges were sought on its k-mesh, at points where the ground state's bands lie at or near their edges, and where its own levels pointed to a narrower gap. So a place that symmetry doesn't fix is usually taken from those bands, and is only rough.", "Excitations within a partly filled d shell can absorb light far below this gap.", "Coordinates of k are in the reciprocal axes of the conventional cell.", "The remaining notes are on the crystal's structure and ground state.", "r²SCAN+U can choose the wrong magnetic order, or give one to a crystal that really has none.", "A U can give moments to a compound with one d electron that really has none, as it does the metal SrVO₃, and VO₂, whose ions really pair."], "caution": "The crystal's structure or ground state is in some doubt; see the notes after the results.", "values": {"band_gap_eV": 3.89, "gap_type": "indirect", "valence_top_at": "zone-boundary point k = (0.5, 0.5, 0.5)", "conduction_bottom_at": "near k = (0.55, 0, 0)", "least_direct_gap_eV": 4.03, "least_direct_gap_at": "near k = (0.52, 0, 0)", "sizes_of_the_largest_moments_within_atomic_spheres_μB": {"V": 0.72}}, "structure": {"cell": {"a": 5.267, "b": 10.139, "c": 5.217}, "sites": [["Zn", "4c", 0, 0.0775, 0.25], ["V", "4c", 0, 0.4281, 0.25], ["O", "4c", 0, 0.2653, 0.25], ["O", "8e", 0.2639, 0, 0]], "relaxed_in": "r²SCAN+U (U = 1 eV on V)", "starting_structure": "a guess, made by putting other elements into another crystal's structure, and relaxing or resizing it with learned potentials"}, "ground_state": {"method": "r²SCAN+U", "program": "dft", "energy_above_hull_meV_per_atom": 5, "band_gap_eV": 2.28, "magnetic_order": "ferromagnetic", "kind_of_order_is_decided_in_this_method": false}, "notes_on_the_results": {"notes": ["Both edges belong to the majority spin.", "The remaining notes are on the crystal's structure and ground state.", "The magnetic order is undecided, since the lowest states are too close to rank with confidence.", "The gap depends on the order: in r²SCAN+U and on the same k-points, another state, with opposed spins and no net moment, has a gap that is 0.19 eV wider."]}, "run_times": {"this_property": ["HSE06 single point with band energies (10 atoms, 48 k-points, bands at 4 k-points, spin-polarised): 58 s on 16 vCPUs (AMD EPYC)."]}}